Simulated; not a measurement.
{"formula": "YInF6", "space_group": "Fm-3m", "property": "Seebeck coefficient against doping and temperature", "of": {"carriers": "holes"}, "method": {"name": "Boltzmann equation at a constant relaxation time, on r²SCAN's bands with spin–orbit coupling", "program": "The DFT code and BoltzTraP2 26.3.1", "known_error": "In our only tests with gaps over 1 eV in r²SCAN, on three oxides and TiCoSb, whose gaps reach 2.2 eV, it fell short of all 14 measured coefficients, typically by a third."}, "notes": ["BoltzTraP2 interpolated the bands from 50 k-points that symmetry leaves distinct, and misses further points near the edges by about 1 meV.", "Each mass is that of one parabolic band with as many holes and the same conductivity or Seebeck coefficient.", "While one sign of carrier conducts, the coefficient depends on how the relaxation time changes with energy, and not on its length. The second set of values has scattering in proportion to the density of states, which in doped crystals missed measurements by more, nearly always falling short, and sometimes had the wrong sign.", "Doping only moves the Fermi level in the static crystal's bands, which is crude at 10²¹ per cm³. Phonon drag and polarons are left out, and whether the crystal can be so doped or so heated isn't calculated.", "The remaining notes are on the crystal's structure and ground state.", "The gap of a halide in r²SCAN is typically 25 to 35% too narrow, by our tests."], "caution": "Some of these results are doubtful; see the notes after them.", "structure": {"cell": {"a": 8.488}, "sites": [["Y", "4a", 0, 0, 0], ["In", "4b", 0.5, 0.5, 0.5], ["F", "24e", 0.2558, 0, 0]], "relaxed_in": "r²SCAN", "starting_structure": "a calculated one from the Alexandria database"}, "values": {"net_doping_per_cm3": [1e+18, 1e+19, 1e+20, 1e+21], "seebeck_coefficient_microvolt_per_K": {"300 K": [831, 633, 435, 238], "600 K": [882, 683, 485, 286], "900 K": [916, 717, 519, 320]}, "seebeck_coefficient_with_scattering_by_density_of_states_microvolt_per_K": {"300 K": [814, 616, 418, 227], "600 K": [868, 670, 472, 273], "900 K": [896, 697, 499, 300]}, "conductivity_over_relaxation_time_1e18_per_ohm_m_s": {"300 K": [0.0057, 0.057, 0.57, 5.7], "600 K": [0.0052, 0.052, 0.52, 5.1], "900 K": [0.0045, 0.045, 0.45, 4.5]}, "fermi_level_below_the_valence_band_top_eV": {"300 K": [-0.19, -0.13, -0.07, 0.0], "600 K": [-0.42, -0.31, -0.19, -0.06], "900 K": [-0.68, -0.5, -0.32, -0.14]}, "conductivity_mass_in_electron_masses": {"300 K": [4.9, 4.9, 4.9, 5.0], "600 K": [5.4, 5.4, 5.5, 5.5], "900 K": [6.2, 6.2, 6.2, 6.3]}, "seebeck_mass_in_electron_masses": {"300 K": [14, 14, 14, 13], "600 K": [10, 10, 10, 9.8], "900 K": [8.8, 8.8, 8.7, 8.6]}, "highest_power_factor_over_relaxation_time_1e10_W_per_m_K2_s": {"300 K": 32, "600 K": 42, "900 K": 46}, "doping_at_that_power_factor_per_cm3": {"300 K": 1e+21, "600 K": 1e+21, "900 K": 1e+21}, "seebeck_coefficient_at_that_power_factor_microvolt_per_K": {"300 K": 238, "600 K": 286, "900 K": 320}, "gap_of_these_bands_eV": 6.88}, "ground_state": {"method": "r²SCAN", "program": "dft", "energy_above_hull_meV_per_atom": 53, "magnetic_order": "none"}, "notes_on_the_results": {"notes": ["The bands have a gap of 6.88 eV, against a gap of 6.89 eV without spin–orbit coupling.", "Within 0.3 eV of their top, the valence bands have maxima at Γ (one valley, shared by 2 bands), at Γ (one valley, 0.03 eV lower) and at L (4 valleys, 0.27 eV lower). Valleys with a barrier of under 15 meV between them count as one.", "The highest power factor is sought among the dopings of 10¹⁷ to 10²¹ per cm³ that give the coefficient the carriers' own sign, and leave the Fermi level within 0.5 eV of the gap. At 300, 600 and 900 K it is still rising at one of those limits."]}, "run_times": {"this_property": ["r²SCAN+SOC single point with band energies, 2 runs (8 atoms, 4×4×4 k-mesh): 11 s (bands at 7 k-points) and 17 s (bands at 16 k-points) on 4 vCPUs (Intel Xeon).", "r²SCAN+SOC single point with band energies (8 atoms, 4×4×4 k-mesh, bands at 51 k-points): 7 s on 16 vCPUs (Intel Xeon).", "BoltzTraP2, band interpolation and Boltzmann transport (8 atoms, 14 bands, 50 irreducible k-points): 7 s on 4 vCPUs (AMD EPYC).", "BoltzTraP2, band interpolation and search for valleys (8 atoms, 14 bands, 50 irreducible k-points): 3 s on 4 vCPUs (AMD EPYC).", "Together these used 4.4 vCPU-minutes."]}}